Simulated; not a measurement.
{"formula": "Pr5Ge3C", "space_group": "P6_3/mcm", "property": "Bader charges", "method": {"name": "r²SCAN, with Bader's analysis of the density", "program": "our DFT code", "known_error": "In our tests on ten compounds of lanthanides with 4f in the core, our DFT code's charge on the lanthanide was 0.03 to 0.08 e higher than VASP's, and no other element's differed by more."}, "notes": ["Sites are numbered by element in the order of the structure's list, and are given only where an element's atoms differ by 0.05 e or more.", "A Bader charge is not an oxidation state: in a salt it's usually smaller, and in an alloy it also counts how the atoms share the space.", "Our own script averages the atoms' charges, and gives any maximum of the density on a bond between two like atoms of a non-metal or metalloid to those atoms.", "Electrons between the atoms, as in an electride, count as an atom's unless the density has a maximum there.", "The remaining notes are on the crystal's structure and ground state.", "Pr is calculated as trivalent, with its 4f electrons held in the core, so their moment and levels are left out. Its PAW file is pslibrary's, regenerated with an added f projector that was set by agreement with VASP."], "values": {"mean_charges_e": {"Pr": 1.46, "Ge": -1.78, "C": -1.94}, "charges_of_unlike_sites_e": {"Pr1": 1.36, "Pr2": 1.52}, "mean_basin_volumes_Å3": {"Pr": 22.6, "Ge": 34.9, "C": 18.6}}, "structure": {"cell": {"a": 8.89, "c": 6.905}, "sites": [["Pr", "4d", "1/3", "2/3", 0], ["Pr", "6g", 0.222, 0, 0.25], ["Ge", "6g", 0.5874, 0, 0.25], ["C", "2b", 0, 0, 0]], "relaxed_in": "r²SCAN", "starting_structure": "a calculated one from the Materials Project"}, "ground_state": {"method": "r²SCAN", "program": "our DFT code", "energy_above_hull_meV_per_atom": 101, "magnetic_order_without_4f_moments": "none"}, "run_times": {"this_property": ["Our DFT code, r²SCAN single point with Bader charges (18 atoms, 252 k-points): 20 s on 16 vCPUs (AMD EPYC)."]}}